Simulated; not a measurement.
{"formula": "C18H12", "space_group": "P2_1/c", "property": "effective masses", "method": {"name": "r²SCAN+rVV10 without spin–orbit coupling or phonons, as the bare bands' conductivity masses, averaged over each edge's carriers at 300 K", "program": "The DFT code and BoltzTraP2 26.3.1"}, "notes": ["A carrier's mass is the harmonic mean over directions.", "The distance to the next band is the least at one k-point, among the states within 0.1 eV of the edge.", "Values are capped at 50 mₑ. A heavier mass is only rough, and the interpolation's noise can make it far too light.", "Coordinates of k are in the reciprocal axes of the conventional cell."], "caution": "The crystal's structure or ground state is in some doubt; see the notes after the results.", "structure": {"cell": {"a": 11.647, "b": 6.378, "c": 7.698, "beta": 91.25}, "sites": [["C", "4e", 0.0526, 0.0486, 0.5012], ["C", "4e", 0.0769, 0.2566, 0.4338], ["C", "4e", 0.1641, 0.5323, 0.07], ["C", "4e", 0.19, 0.1983, 0.9561], ["C", "4e", 0.1987, 0.7154, 0.1533], ["C", "4e", 0.247, 0.1262, 0.5404], ["C", "4e", 0.3141, 0.7399, 0.2045], ["C", "4e", 0.361, 0.1017, 0.5908], ["C", "4e", 0.3944, 0.584, 0.1737], ["H", "4e", 0.0148, 0.1399, 0.8737], ["H", "4e", 0.1401, 0.6586, 0.682], ["H", "4e", 0.2323, 0.055, 0.9185], ["H", "4e", 0.3398, 0.6174, 0.7713], ["H", "4e", 0.423, 0.2242, 0.565], ["H", "4e", 0.4833, 0.6066, 0.2139]], "relaxed_in": "r²SCAN+rVV10", "starting_structure": "a measured one from the Crystallography Open Database"}, "values": {"electron_mass_mₑ": 3.7, "electron_masses_by_direction_mₑ": {"along b": 1.6, "along a": 5.1, "along c": "over 50"}, "electron_density_of_states_mass_mₑ": 7.2, "effective_density_of_conduction_states_at_300_K_per_cm3": 4.8e+20, "conduction_bottom_at": "near k = (0, 0.46, 0.06)", "distance_to_the_next_conduction_band_eV": 0.0, "hole_mass_mₑ": 4.6, "hole_masses_by_direction_mₑ": {"along b": 2.3, "along c": 5.3, "normal to the bc plane": 34}, "hole_density_of_states_mass_mₑ": 4.3, "effective_density_of_valence_states_at_300_K_per_cm3": 2.2e+20, "valence_top_at": "Γ", "distance_to_the_next_valence_band_eV": 0.02}, "ground_state": {"method": "r²SCAN+rVV10", "program": "dft", "energy_above_hull_meV_per_atom": 199, "magnetic_order": "none"}, "notes_on_the_results": {"notes": ["Electrons, whose edge lies at a point near k = (0, 0.46, 0.06): 1.64 mₑ along b, 5.06 along a and 78 along c, with a harmonic mean of 3.65. Their density-of-states mass, with all bands and valleys, is 7.18 mₑ. At the edge's own wavevector, the next band lies 0.02 eV higher. Among the states within 0.1 eV of the edge, that vertical distance falls to zero.", "The remaining notes are on the crystal's structure and ground state.", "Its volume ends 7% smaller and its cell's c ends 7% shorter than in the measured structure from which it began. The calculation leaves out thermal and zero-point expansion.", "Another structure of this formula, one from the Materials Project in space group C2/c, whose strongest bonds, judged by their lengths, form chains, lies 51 meV per atom below the crystal.", "In our tests on crystals of molecules, so narrow a gap in r²SCAN+rVV10 was typically 25 to 40% narrower than HSE06's, which may itself be too narrow."], "on_the_method": {"known_error": "We have no test on crystals of molecules or on bands as narrow as its electrons' and holes', whose masses depend strongly on the functional, and whose real carriers often hop as small polarons."}}, "run_times": {"this_property": ["r²SCAN+rVV10 single point with band energies, 6 runs (60 atoms, 18 k-points): from 4 s (bands at 1 k-point) to 65 s (bands at 320 k-points) on 16 vCPUs, summing to 3.2 min.", "BoltzTraP2, band interpolation and Boltzmann transport (60 atoms, 4 bands, 484 irreducible k-points): 3 s on 4 vCPUs (Intel Xeon).", "Together these used 51 vCPU-minutes."]}}